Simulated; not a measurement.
{"formula": "Fe4Te3S", "space_group": "P4mm", "property": "magnetic ground state among collinear orders", "method": {"name": "r²SCAN+rVV10", "program": "dft", "known_error": "On insulators without a U in our tests, it told rightly whether a magnet has a net moment or is an antiferromagnet in 124 of 135, missed measured ordered moments by 0.4 μB on average, and gave an order to 9 of 22 that really have none. Its competing phases and elements may have used any of our builds. Put on one zero, their energies agreed within 0.13 meV per atom in nine of ten, but about one magnetic run in fifty ended in another state."}, "notes": ["The moments are spins alone, and a site's is that within a sphere whose radius is about 0.4 of its atom's shortest bond.", "A label such as Fe1 counts that element's sites, in the structure's order.", "The values with spin–orbit coupling rest on a further run, with no atom moved and the spins started along c. All the others leave it out.", "In square sheets of Fe in tetrahedra, r²SCAN gives moments that are too large, and often a gap. Real crystals with such sheets are mostly metals, with smaller moments or, as in FeSe and LiFeAs, no magnetic order."], "caution": "Some of these results are doubtful; see the notes after them.", "structure": {"cell": {"a": 3.966, "c": 11.863}, "sites": [["Fe", "2c", 0.5, 0, 0], ["Fe", "2c", 0.5, 0, 0.471], ["Te", "1a", 0, 0, 0.1421], ["Te", "1a", 0, 0, 0.6139], ["Te", "1b", 0.5, 0.5, 0.8574], ["S", "1b", 0.5, 0.5, 0.3726]], "relaxed_in": "r²SCAN+rVV10", "starting_structure": "a calculated one from the Alexandria database"}, "values": {"magnetic_order": "antiferromagnetic", "kind_of_order_is_decided_in_this_method": true, "net_moment_μB_per_formula_unit": 0.0, "site_moments_μB": {"Fe1": [3.03, -3.03], "Fe2": [2.96, -2.96]}, "with_spin_orbit": {"sizes_of_spin_moments_μB": {"Fe": 2.99}}, "without_it_on_the_same_k_points": {"sizes_of_spin_moments_μB": {"Fe": 3.0}}, "list_of_orders": [{"order": "the ground state's order (spins opposed in half of the Fe1–Fe1 pairs at 2.80 Å, half of the Fe2–Fe2 pairs at 2.80 Å, none of the Fe1–Fe2 pairs at 5.59 Å, half at 6.25 Å and all at 6.28 Å)", "energy_meV_per_magnetic_atom": -310}, {"order": "spins opposed in half of the Fe1–Fe1 pairs at 2.80 Å, half of the Fe2–Fe2 pairs at 2.80 Å, all of the Fe1–Fe2 pairs at 5.59 Å, half at 6.25 Å and none at 6.28 Å", "energy_meV_per_magnetic_atom": -310}, {"order": "spins opposed in half of the Fe1–Fe1 pairs at 2.80 Å, half of the Fe2–Fe2 pairs at 2.80 Å, none of the Fe1–Fe2 pairs at 5.59 Å, half at 6.25 Å and none at 6.28 Å", "energy_meV_per_magnetic_atom": -309}, {"order": "spins opposed in all of the Fe1–Fe1 pairs at 2.80 Å, all of the Fe2–Fe2 pairs at 2.80 Å, none of the Fe1–Fe2 pairs at 5.59 Å, all at 6.25 Å and none at 6.28 Å", "energy_meV_per_magnetic_atom": -67}, {"order": "parallel spins", "energy_meV_per_magnetic_atom": 0}]}, "ground_state": {"method": "r²SCAN+rVV10", "program": "dft", "energy_above_hull_meV_per_atom": 3}, "notes_on_the_results": {"notes": ["By their coarse meshes of k-points, the list's energies can be several meV off.", "Learned potentials relaxed some other structures of this formula and put them higher, and DFT didn't calculate them, so one may still be lower.", "Spins are opposed in half of the Fe1–Fe1 pairs at 2.80 Å and in half of the Fe2–Fe2 pairs at 2.80 Å. The spins form (111) layers 1.3 to 1.4 Å apart, two up and two down.", "This is the lowest state found from 30 collinear starts. The list's distances and energies, per Fe, are from rougher runs with fewer k-points, on one structure close to the final one. With the two compared states relaxed and with the full k-points, this state lies 190 meV per Fe below parallel spins. The list leaves out further states, from −95 up. In the list, the states at −67 and 0 are metals.", "In its magnetic order, a distortion strains the crystal by up to 3.0%, which is averaged out in the structure that is given."]}}